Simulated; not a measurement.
{"formula": "Hf2Pd2Au2InAl", "space_group": "P-4m2", "property": "Bader charges", "method": {"name": "r²SCAN, with Bader's analysis of the density", "program": "our DFT code", "known_error": "In our tests on over 100 crystals, our DFT code's and VASP's mean charges of an element differed by 0.01 e in the median, and by about 0.3 e at most, in perchlorates, where our DFT code's match a calculation with all the electrons."}, "notes": ["Sites are numbered by element in the order of the structure's list, and are given only where an element's atoms differ by 0.05 e or more.", "A Bader charge is not an oxidation state: in a salt it's usually smaller, and in an alloy it also counts how the atoms share the space.", "Our own script averages the atoms' charges, and gives any maximum of the density on a bond between two like atoms of a non-metal or metalloid to those atoms.", "Electrons between the atoms, as in an electride, count as an atom's unless the density has a maximum there.", "The values leave out spin–orbit coupling."], "structure": {"cell": {"a": 4.589, "c": 6.703}, "sites": [["Hf", "1a", 0, 0, 0], ["Hf", "1c", 0.5, 0.5, 0.5], ["Pd", "2g", 0, 0.5, 0.2696], ["Au", "2g", 0, 0.5, 0.7375], ["In", "1b", 0.5, 0.5, 0], ["Al", "1d", 0, 0, 0.5]], "relaxed_in": "r²SCAN", "starting_structure": "a calculated one from the Open Quantum Materials Database"}, "values": {"mean_charges_e": {"Hf": 1.78, "Pd": -1.17, "Au": -1.51, "In": 0.36, "Al": 1.44}, "charges_of_unlike_sites_e": {"Hf1": 1.75, "Hf2": 1.81}, "mean_basin_volumes_Å3": {"Hf": 13.4, "Pd": 20.5, "Au": 23.4, "In": 17.5, "Al": 9.1}}, "ground_state": {"method": "r²SCAN", "program": "our DFT code", "energy_above_hull_meV_per_atom": 89, "magnetic_order": "none"}, "run_times": {"this_property": ["Our DFT code, r²SCAN single point with Bader charges (8 atoms, 640 k-points): 45 s on 4 vCPUs (Intel Xeon)."]}}